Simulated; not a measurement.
{"formula": "Sr4ZrN4", "space_group": "P-1", "property": "dielectric response", "method": {"name": "r²SCAN perturbation theory, at 0 K", "program": "dft", "known_error": "In our tests against measurements, in r²SCAN, electronic permittivities over 5, in transition metals' compounds, were typically 16% too high (12 crystals), and static ones under 20 in those compounds were 13% off (10, mostly measured at room temperature)."}, "notes": ["In our tests on crystals that have gaps under 1.5 eV and no Pb or Bi, the electronic permittivity was up to 40% off.", "The indices and the reflectance, at normal incidence, hold well below the gap and above the vibrations, and the polarisability is by Clausius and Mossotti's relation. A single permittivity is a mean over directions, and the single index and the reflectance follow from the mean electronic permittivity. The principal indices are listed lowest first, and the birefringence is their spread.", "Tensors have x along a and y in the plane of a and b, and a Born tensor is that of the atom at its site's listed position, with a row for each direction of the field. An element's sites are numbered in the structure's order.", "The listed frequencies are harmonic, at Γ and transverse, with each degenerate set given once. Stability away from Γ wasn't calculated.", "The remaining notes are on the crystal's structure and ground state.", "The gap in r²SCAN is typically 20 to 30% too narrow, by our tests."], "caution": "Some of these results are doubtful; see the notes after them.", "values": {"static_permittivity": 16.2, "electronic_permittivity": 5.65, "ionic_permittivity": 10.6, "refractive_index": 2.38, "principal_refractive_indices": [2.337, 2.379, 2.414], "birefringence": 0.077, "reflectance_below_the_gap": 0.166, "electronic_polarisability_Å3_per_formula_unit": 25.8, "static_permittivity_tensor": [[15.7, -1.6, 1.1], [-1.6, 17.8, -1.9], [1.1, -1.9, 15.2]], "electronic_permittivity_tensor": [[5.47, -0.03, -0.01], [-0.03, 5.79, -0.07], [-0.01, -0.07, 5.69]], "born_charges_e": [{"site": "Sr1", "mean": 2.38, "tensor": [[2.62, -0.11, 0.28], [-0.14, 2.19, -0.17], [0.19, -0.15, 2.33]]}, {"site": "Sr2", "mean": 2.33, "tensor": [[2.21, -0.11, 0.01], [-0.21, 2.43, -0.05], [-0.13, -0.15, 2.35]]}, {"site": "Sr3", "mean": 2.25, "tensor": [[2.19, -0.2, -0.05], [-0.09, 2.47, 0], [0.17, 0.03, 2.08]]}, {"site": "Sr4", "mean": 2.41, "tensor": [[2.11, 0.23, -0.14], [0.27, 2.55, 0.14], [-0.19, 0.11, 2.58]]}, {"site": "Zr", "mean": 2.55, "tensor": [[2.37, 0.01, 0.26], [0.07, 2.71, 0.26], [0.16, 0.37, 2.56]]}, {"site": "N1", "mean": -2.91, "tensor": [[-3.28, -0.77, 0.21], [-0.84, -2.91, 0.27], [0.42, 0.35, -2.53]]}, {"site": "N2", "mean": -3.02, "tensor": [[-2.56, 0.5, -0.56], [0.56, -3.48, 0.87], [-0.36, 0.62, -3.03]]}, {"site": "N3", "mean": -2.99, "tensor": [[-3.03, 0.81, 0.56], [0.69, -2.97, -0.64], [0.43, -0.48, -2.97]]}, {"site": "N4", "mean": -2.99, "tensor": [[-2.64, -0.37, -0.57], [-0.29, -2.98, -0.68], [-0.7, -0.69, -3.36]]}], "infrared_active_frequencies_cm-1": [78, 91, 99, 114, 129, 136, 144, 154, 169, 174, 196, 209, 229, 250, 277, 305, 318, 332, 384, 411, 466, 495, 523, 662], "permittivity_that_each_adds": [0.76, 0.34, 0.11, 0.07, 0.08, 0.63, 0.27, 0.01, 0.33, 2.13, 1.35, 0.9, 0.03, 0.0, 0.06, 0.49, 0.35, 0.35, 0.22, 0.16, 0.8, 0.59, 0.55, 0.01], "other_optical_frequencies_cm-1": [49, 86, 101, 107, 109, 121, 134, 135, 148, 150, 175, 182, 197, 198, 207, 225, 268, 301, 326, 333, 352, 361, 391, 472, 492, 581, 658], "highest_polar_longitudinal_frequency_cm-1": 666}, "structure": {"cell": {"a": 6.48, "b": 6.47, "c": 9.686, "alpha": 79.84, "beta": 71.52, "gamma": 67.68}, "sites": [["Sr", "2i", 0.0199, 0.2693, 0.4283], ["Sr", "2i", 0.0934, 0.7552, 0.1794], ["Sr", "2i", 0.2624, 0.2518, 0.0181], ["Sr", "2i", 0.4546, 0.2338, 0.6059], ["Zr", "2i", 0.3481, 0.7156, 0.7595], ["N", "2i", 0.1391, 0.516, 0.804], ["N", "2i", 0.2037, 0.9718, 0.6159], ["N", "2i", 0.3235, 0.4826, 0.3692], ["N", "2i", 0.3399, 0.8691, 0.9347]], "relaxed_in": "r²SCAN", "starting_structure": "a calculated one from the Materials Project"}, "ground_state": {"method": "r²SCAN", "program": "dft", "energy_above_hull_meV_per_atom": 0, "magnetic_order": "none"}, "notes_on_the_results": {"notes": ["The k-mesh may be coarse for the vibrations. It wasn't refined further, since a small error in their forces would change the static permittivity by under 4%.", "The least direct gap is only 1.37 eV in r²SCAN, whose gaps are usually too narrow, so the electronic permittivity and the figures that grow with it may be too large. In our tests r²SCAN's ε∞ was 7% above measurement in GaAs, but 29% in Cu₂O, whose band edge has d states.", "Of the 10.6 that the ions add to the mean permittivity, 2.13 comes from the vibration at 174 cm⁻¹ (kinetic energy 45% Zr, 32% Sr and 23% N), 1.35 from that at 196 cm⁻¹ (45% Zr, 38% Sr and 17% N) and 0.90 from that at 209 cm⁻¹ (62% Sr, 19% N and 19% Zr). The lowest vibration that adds 0.1 or more is at 78 cm⁻¹ (92% Sr), and adds 0.76. The polar vibrations' mean frequency, weighted by what each adds and taken over inverse squares, is 164 cm⁻¹.", "The lowest optical vibration's kinetic energy is 90% Sr, and the highest one's 99% N.", "The structure's symmetry forbids piezoelectricity."]}, "run_times": {"this_property": ["r²SCAN DFPT Γ-point phonons, permittivity and Born charges with their ground state (18 atoms, 75 k-points, further k-points of its own for the field's response): 2.6 min on 16 vCPUs (AMD EPYC)."]}}